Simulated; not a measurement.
{"formula": "CrRuRh6", "space_group": "P4/mmm", "property": "relaxed structure and formation energy", "method": {"name": "r²SCAN", "program": "dft", "known_error": "On magnetic metals in our tests, it missed measured formation enthalpies by 0.08 eV per atom and volumes by 2% on average. Its competing phases and elements may have used any of our builds. Put on one zero, their energies agreed within 0.13 meV per atom in nine of ten, but about one magnetic run in fifty ended in another state."}, "notes": ["A learned potential took the relaxation's first steps, and DFT finished it. No distortion of lower symmetry was looked for, except any that an order of spins or orbitals brings, so the crystal may be unstable against one.", "The hull is built from a list of measured and predicted phases of these elements, in the same method. Most of those were relaxed by a learned potential and then loosely by DFT, which in a few left the potential's cell as it was.", "In our tests the cohesive energies of 22 transition metals missed by 0.4 eV per atom on average, and a compound carries its elements' errors in proportion.", "The states at the Fermi level are averaged over about 0.1 eV.", "A label such as Rh1 counts that element's sites, in the structure's order.", "The formation energy is relative to antiferromagnetic bcc Cr, hcp Ru and fcc Rh.", "Our list of phases has no other structure of this formula, so none was compared.", "r²SCAN puts the magnetic metals Cr, Fe and Co too low in energy beside many of their compounds, so one that has been made can seem unstable, most of all where that element is among its competing phases. In our tests, the formation energies of CoSb, Co₂P, Zr₂Co, HfCo₂, FeGe, FeSi and Cr₃Si lay about 0.1 to 0.2 eV per atom above measured ones, but those of Pt's alloys with Cr or Fe (CrPt₃, FePt, FePt₃ and Fe₃Pt) lay about as far below.", "r²SCAN can give a metal moments that are too large, or that the real one lacks, and can choose the wrong order."], "structure": {"cell": {"a": 5.361, "c": 3.798}, "sites": [["Cr", "1a", 0, 0, 0], ["Ru", "1c", 0.5, 0.5, 0], ["Rh", "2f", 0, 0.5, 0], ["Rh", "4k", 0.2516, 0.2516, 0.5]], "relaxed_in": "r²SCAN", "before_relaxation": {"source": "a calculated one from the Alexandria database", "space_group": "P4/mmm", "cell": {"a": 5.396, "c": 3.835}, "sites": [["Cr", "1a", 0, 0, 0], ["Ru", "1c", 0.5, 0.5, 0], ["Rh", "2f", 0, 0.5, 0], ["Rh", "4k", 0.2492, 0.2492, 0.5]]}}, "values": {"formation_energy_eV_per_atom": -0.057, "energy_above_hull_meV_per_atom": 22, "cohesive_energy_eV_per_atom": 5.36, "band_gap_eV": 0.0, "states_at_fermi_level_per_eV_per_atom": 0.93, "unenhanced_sommerfeld_coefficient_mJ_per_K2_per_mol_of_atoms": 2.2, "density_g_per_cm3": 11.72, "volume_Å3_per_atom": 13.64, "magnetic_order": "antiferromagnetic", "kind_of_order_is_decided_in_this_method": true, "net_moment_μB_per_formula_unit": 0.0, "dimensions_of_bonding": 3, "is_polar": false, "nearest_neighbours_Å": {"Rh–Rh": 2.66, "Ru–Rh": 2.67, "Cr–Rh": 2.68}, "neighbours": {"Cr": "12 Rh (4 at 2.68 and 8 at 2.69 Å) [cuboctahedron]", "Ru": "12 Rh (8 at 2.67 and 4 at 2.68 Å) [cuboctahedron]", "Rh1": "2 Cr at 2.68 Å, 2 Ru at 2.68 Å and 8 Rh at 2.68 Å [cuboctahedron]", "Rh2": "8 Rh (2 at 2.66, 4 at 2.68 and 2 at 2.70 Å), 2 Ru at 2.67 Å and 2 Cr at 2.69 Å [cuboctahedron]"}, "shortest_distances_of_other_pairs_Å": {"Cr–Ru": 3.79, "Cr–Cr": 3.8, "Ru–Ru": 3.8}, "lowest_mixture_of_other_formulas": [{"formula": "CrRh3", "space_group": "Pm-3m", "share_of_atoms": 0.5, "formation_energy_eV_per_atom": -0.155, "structure_is_from": "the Materials Project"}, {"formula": "RuRh8", "space_group": "I4/mmm", "share_of_atoms": 0.321, "formation_energy_eV_per_atom": -0.002, "structure_is_from": "Alexandria"}, {"formula": "RuRh", "space_group": "P-3m1", "share_of_atoms": 0.179, "formation_energy_eV_per_atom": -0.008, "structure_is_from": "Alexandria"}], "energy_above_that_mixture_meV_per_atom": 22}, "run_times": {"relaxation_and_ground_state": ["The learned potential PET-OMat, first guess at the structure, which DFT may not use (8 atoms): 5 s on 4 vCPUs (AMD EPYC).", "r²SCAN single point, 11 runs: from 9 s (8 atoms, 72 k-points, spin-polarised) to 37 s (8 atoms, 784 k-points, spin-polarised) on 4 vCPUs (Intel Xeon), summing to 3.8 min.", "r²SCAN single point, 6 runs (spin-polarised): from 14 s (16 atoms, 192 k-points, light settings) to 83 s (32 atoms, 196 k-points) on 16 vCPUs (Intel Xeon), summing to 4.1 min.", "r²SCAN relaxation, 2 runs (spin-polarised, 5 steps): 19 s (8 atoms, 350 k-points) and 78 s (32 atoms, 100 k-points) on 16 vCPUs (Intel Xeon).", "r²SCAN single point with band energies (32 atoms, 196 k-points, bands at 69 k-points, spin-polarised): 2.8 min on 16 vCPUs (Intel Xeon).", "Together these used 2.5 vCPU-hours."]}}